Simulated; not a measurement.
{"material": "amorphous SiO₂/largely crystalline HfO₂ with an oxide layer of 50% Tb and 50% Zr", "family": "dipole layers between amorphous silica and largely crystalline hafnia", "design": {"dopant": "Zr", "codopant": "Tb", "share": 50}, "added_cations_1e14_per_cm2": {"Tb": 3.63, "Zr": 3.63}, "method": "Learned potentials made this structure. NEP89 quenched the two films, and PET-MAD relaxed them, and then, with every mass set to 25 u, melted the middle of the stack at 5000 K, held it at 3200 K for 4.5 ps, cooled it to 1400 K in 9 ps and then to 100 K, and relaxed it. r²SCAN in our DFT code at 500 eV (PAW, Γ point, dipole correction) then relaxed it for up to 12 steps, towards 0.12 eV/Å. Atoms tagged 0 stayed where the potentials put them, and those tagged 2 moved as one body. The undoped stacks' and crystalline oxides' values were calculated beforehand in our DFT code, with the same PAW files. A threshold shift is the vacuum step of a blank, which is the same stack with a layer of HfO₂, less this stack's. The learned potential is poor for open 4f shells, so it melted Y in place of Tb, and only the DFT relaxation tells the two apart. There Tb is trivalent, with its 4f electrons held in the core, so their levels are left out of the gap.", "check_against_measurements": "This method missed its check: for six elements, differences between mean shifts were 0.32 V off, where 0.25 was allowed and predicting no change gives 0.44. That supports a large change's direction, and not its size. The other quantities are unchecked. No measured shift was compared for Tb. No measured shift was compared for Zr.", "limits": "There is no silicon channel, gate metal or fixed charge, and the layer was put at the interface by hand. The potentials have no explicit long-range electrostatics. PET-MAD's energies favour large dipoles more than r²SCAN's do, so it probably exaggerates differences between layers. The slab's free faces can set its gap. The melt's height is fixed by an assumed volume for each oxide, which the added thickness mostly repeats.", "note": "This is one small glass. Its step scatters from glass to glass by 0.6 to 1.2 V, depending on the layer, so only the mean of many is a prediction. A state's shares are as our DFT code divides it among the atoms, and another division would give other shares.", "caution": "Some of these results are doubtful; see the notes after them.", "zero_of_the_shifts": "The blank only adds HfO₂ to HfO₂, which should shift nothing, yet its vacuum step lies 0.26 ± 0.05 V from that of the stack with no layer, for an unknown cause. So the zero of these shifts is unsure by about that much, and those from the blank were mostly more negative than the measured ones.", "threshold_shift_of_all_cells_V": {"mean": -0.348, "standard_error": 0.06, "cells": 125, "mean_from_the_stack_with_no_layer": -0.085}, "r2SCAN": {"vacuum_step_hafnia_less_silica_eV": -1.312, "slab_gap_eV": 4.483, "highest_filled_state_shares": {"O": 0.96, "Si": 0.0, "Hf": 0.03, "Zr": 0.01, "Tb": 0.0}, "lowest_empty_state_shares": {"O": 0.39, "Si": 0.0, "Hf": 0.61, "Zr": 0.0, "Tb": 0.0}, "threshold_shift_V": -0.51, "largest_force_left_eV_per_angstrom": 0.063, "dopants": {"Tb": {"effective_coordination_number": 6.08, "oxygen_bond_angstrom": 2.297, "share_of_its_oxygens_on_Si": 0.3, "share_of_its_oxygens_on_Hf": 0.78}, "Zr": {"effective_coordination_number": 5.16, "oxygen_bond_angstrom": 2.073, "share_of_its_oxygens_on_Si": 0.42, "share_of_its_oxygens_on_Hf": 0.47}}, "Si_O_Si_bridges": 41, "oxygens_on_one_Si": 14, "O_O_bonds": 0}, "structure_from_the_learned_potentials": {"cell_angstrom": [10.5, 10.5, 29.0], "elements": "O O Si O O O O O O Si Si Si Si O O Si O Si O O O Si Si O O Si O O Si O O O O Si O Si Si O O Si O O O O O O O O Si O O O Si O O O O Si Si Si Si O Si Si O O O O O Si O O Hf O O Hf O Hf Hf O O O Hf Hf O O Hf O Hf O Hf O O O Hf O Hf O O O O O Hf O O O O O O O O O O O O O O O O Hf O O Hf Hf O O O Hf O O Hf Hf O O O Hf O O Hf Hf O Hf Hf Hf O O O Zr Zr O O O O O O O O Tb Zr Zr O Tb O O Tb Tb", "tags": "1100100101001000111011101110101010011110011010010110010101100001001110102121212121212111222222121111122122221112111121111112112222112222122121221111111111111111111111", "positions_angstrom": [[0.076, 2.322, 12.597], [4.338, 8.699, 9.761], [0.344, 5.976, 6.103], [9.718, 9.804, 5.291], [5.362, 2.132, 10.171], [4.152, 6.838, 7.789], [7.251, 0.693, 5.175], [8.621, 3.567, 11.162], [0.529, 8.757, 7.41], [8.473, 9.9, 10.564], [0.458, 9.596, 8.782], [3.5, 6.407, 6.362], [5.071, 3.841, 16.671], [6.832, 5.11, 6.653], [0.654, 3.058, 7.834], [5.507, 4.121, 6.521], [7.136, 10.133, 9.668], [10.283, 6.844, 14.855], [8.059, 5.414, 9.123], [6.113, 8.684, 7.795], [1.721, 9.241, 9.746], [4.281, 2.837, 9.131], [7.807, 4.932, 10.658], [4.323, 5.068, 5.906], [0.24, 5.31, 15.023], [9.05, 7.354, 12.232], [2.699, 1.954, 12.49], [5.189, 3.599, 8.029], [1.387, 2.004, 8.792], [5.562, 2.706, 5.649], [6.247, 4.629, 10.802], [8.28, 10.356, 7.379], [8.854, 0.875, 11.144], [6.818, 10.139, 8.062], [4.544, 0.043, 5.259], [2.998, 8.869, 10.672], [3.056, 0.468, 13.085], [5.405, 3.315, 18.219], [9.622, 9.3, 9.611], [5.759, 1.071, 5.812], [3.595, 9.379, 7.41], [6.025, 2.716, 15.957], [5.05, 0.506, 17.942], [9.48, 6.137, 7.032], [3.27, 10.009, 11.788], [8.721, 3.647, 7.383], [3.735, 7.748, 5.4], [0.069, 7.051, 11.873], [0.486, 8.895, 5.776], [1.171, 2.396, 10.335], [8.127, 6.166, 11.643], [1.92, 6.02, 6.58], [4.563, 8.34, 8.214], [8.345, 1.989, 13.463], [1.916, 9.595, 5.331], [3.011, 2.017, 8.527], [0.292, 7.362, 5.206], [5.19, 3.47, 11.186], [9.037, 2.236, 11.989], [8.717, 0.44, 5.907], [3.476, 9.358, 5.781], [0.119, 4.393, 5.624], [10.071, 3.192, 6.618], [1.503, 2.837, 11.859], [9.642, 1.796, 5.906], [0.574, 0.648, 8.406], [3.803, 3.884, 10.346], [2.798, 7.443, 11.365], [4.414, 0.449, 14.019], [8.234, 5.179, 7.52], [8.383, 8.813, 11.796], [5.866, 0.78, 7.409], [6.485, 5.917, 22.298], [1.12, 7.616, 14.306], [4.736, 7.03, 22.007], [4.342, 6.668, 15.225], [6.484, 4.544, 23.77], [4.58, 4.474, 19.755], [1.238, 3.253, 23.398], [10.141, 10.204, 15.426], [2.987, 4.544, 23.769], [5.589, 5.272, 16.149], [8.237, 8.503, 23.394], [4.753, 9.636, 19.647], [1.239, 9.758, 21.811], [1.749, 0.022, 13.947], [8.365, 4.434, 19.709], [1.032, 3.154, 17.868], [2.985, 5.917, 22.295], [2.986, 9.794, 23.77], [9.986, 0.67, 22.294], [9.986, 4.546, 23.771], [2.986, 2.103, 23.825], [6.486, 7.353, 23.823], [1.217, 9.628, 19.651], [1.238, 4.508, 21.814], [9.968, 7.044, 18.362], [3.022, 0.433, 20.022], [2.836, 6.172, 16.392], [10.068, 3.173, 19.926], [10.028, 5.725, 20.144], [8.234, 4.508, 21.815], [8.237, 3.253, 23.398], [0.967, 0.531, 18.202], [9.986, 2.105, 23.822], [2.985, 7.353, 23.82], [4.736, 1.782, 22.007], [9.986, 7.356, 23.822], [8.285, 0.228, 17.998], [6.368, 8.358, 19.716], [7.909, 2.719, 18.769], [8.235, 9.758, 21.81], [9.881, 7.498, 16.271], [9.86, 0.447, 20.154], [4.389, 8.472, 17.832], [1.29, 8.341, 17.886], [8.236, 7.032, 22.006], [2.852, 5.723, 20.169], [6.519, 5.311, 20.113], [6.763, 1.566, 17.572], [4.553, 5.89, 18.412], [6.495, 0.38, 20.15], [9.858, 1.761, 18.445], [6.486, 0.667, 22.297], [3.488, 3.506, 16.52], [2.987, 3.229, 19.656], [9.986, 9.796, 23.764], [1.237, 8.503, 23.394], [4.736, 9.755, 21.813], [1.238, 1.785, 22.007], [8.119, 9.543, 19.704], [1.23, 4.306, 19.69], [4.737, 4.506, 21.812], [6.487, 2.103, 23.823], [6.487, 9.794, 23.769], [4.737, 8.501, 23.396], [10.002, 8.428, 19.827], [8.236, 1.784, 22.006], [2.986, 0.667, 22.298], [1.595, 4.415, 16.311], [1.236, 7.033, 22.005], [2.882, 7.061, 18.443], [9.985, 5.918, 22.298], [4.737, 3.252, 23.396], [6.659, 0.235, 15.803], [8.42, 5.648, 18.12], [9.152, 2.114, 16.463], [1.861, 6.313, 12.599], [4.78, 9.736, 16.122], [3.514, 8.508, 15.089], [5.326, 3.128, 12.719], [3.56, 5.916, 13.672], [1.175, 2.769, 15.231], [6.113, 8.014, 15.893], [8.254, 8.233, 18.02], [1.133, 5.675, 18.115], [1.586, 4.406, 12.098], [2.875, 1.651, 18.046], [1.569, 9.334, 15.574], [10.15, 1.678, 14.831], [8.988, 7.29, 13.911], [6.464, 6.871, 18.007], [2.905, 0.051, 16.459], [2.945, 8.428, 19.932], [6.179, 1.751, 14.025], [8.25, 9.153, 16.06]]}, "structure_after_r2SCAN": {"cell_angstrom": [10.5, 10.5, 29.0], "elements": "O O Si O O O O O O Si Si Si Si O O Si O Si O O O Si Si O O Si O O Si O O O O Si O Si Si O O Si O O O O O O O O Si O O O Si O O O O Si Si Si Si O Si Si O O O O O Si O O Hf O O Hf O Hf Hf O O O Hf Hf O O Hf O Hf O Hf O O O Hf O Hf O O O O O Hf O O O O O O O O O O O O O O O O Hf O O Hf Hf O O O Hf O O Hf Hf O O O Hf O O Hf Hf O Hf Hf Hf O O O Zr Zr O O O O O O O O Tb Zr Zr O Tb O O Tb Tb", "tags": "1100100101001000111011101110101010011110011010010110010101100001001110102121212121212111222222121111122122221112111121111112112222112222122121221111111111111111111111", "positions_angstrom": [[-0.124, 2.448, 12.532], [4.303, 8.697, 9.77], [0.344, 5.976, 6.103], [9.718, 9.804, 5.291], [5.27, 2.184, 10.208], [4.152, 6.838, 7.789], [7.251, 0.693, 5.175], [8.425, 3.637, 11.122], [0.529, 8.757, 7.41], [8.442, 9.973, 10.506], [0.458, 9.596, 8.782], [3.5, 6.407, 6.362], [4.692, 3.976, 16.644], [6.832, 5.11, 6.653], [0.654, 3.058, 7.834], [5.507, 4.121, 6.521], [7.082, 10.186, 9.655], [9.891, 6.89, 14.757], [7.98, 5.436, 9.093], [6.113, 8.684, 7.795], [1.704, 9.232, 9.729], [4.233, 2.854, 9.108], [7.624, 4.992, 10.61], [4.323, 5.068, 5.906], [-0.188, 5.347, 14.906], [8.825, 7.431, 12.134], [2.499, 2.039, 12.48], [5.189, 3.599, 8.029], [1.373, 2.0, 8.784], [5.562, 2.706, 5.649], [6.067, 4.704, 10.76], [8.28, 10.356, 7.379], [8.834, 0.96, 11.017], [6.818, 10.139, 8.062], [4.544, 0.043, 5.259], [2.961, 8.898, 10.682], [2.781, 0.538, 13.063], [4.916, 3.431, 18.212], [9.598, 9.328, 9.594], [5.759, 1.071, 5.812], [3.595, 9.379, 7.41], [5.642, 2.831, 15.988], [4.437, 0.619, 17.828], [9.48, 6.137, 7.032], [3.137, 10.072, 11.791], [8.721, 3.647, 7.383], [3.735, 7.748, 5.4], [-0.16, 7.111, 11.774], [0.486, 8.895, 5.776], [1.084, 2.404, 10.304], [7.887, 6.268, 11.544], [1.92, 6.02, 6.58], [4.563, 8.34, 8.214], [8.115, 1.964, 13.342], [1.916, 9.595, 5.331], [2.992, 1.993, 8.508], [0.292, 7.362, 5.206], [5.02, 3.547, 11.174], [8.849, 2.295, 11.914], [8.717, 0.44, 5.907], [3.476, 9.358, 5.781], [0.119, 4.393, 5.624], [10.071, 3.192, 6.618], [1.326, 2.915, 11.811], [9.642, 1.796, 5.906], [0.574, 0.648, 8.406], [3.672, 3.919, 10.264], [2.708, 7.493, 11.402], [4.108, 0.566, 14.05], [8.234, 5.179, 7.52], [8.25, 8.921, 11.735], [5.866, 0.78, 7.409], [5.968, 6.154, 22.141], [0.758, 7.625, 14.226], [4.219, 7.268, 21.85], [3.968, 6.789, 15.168], [5.967, 4.781, 23.613], [4.057, 4.648, 19.633], [0.72, 3.491, 23.241], [9.804, 10.225, 15.29], [2.47, 4.782, 23.612], [5.215, 5.41, 16.138], [7.719, 8.741, 23.236], [4.211, 9.792, 19.486], [0.722, 9.996, 21.654], [1.408, 0.114, 13.839], [7.865, 4.627, 19.549], [0.565, 3.359, 17.72], [2.468, 6.154, 22.138], [2.468, 10.031, 23.613], [9.469, 0.908, 22.137], [9.469, 4.784, 23.613], [2.469, 2.341, 23.667], [5.969, 7.591, 23.666], [0.73, 9.844, 19.504], [0.72, 4.745, 21.657], [9.492, 7.207, 18.238], [2.51, 0.638, 19.89], [2.392, 6.36, 16.282], [9.567, 3.383, 19.768], [9.515, 5.936, 19.998], [7.717, 4.746, 21.658], [7.719, 3.49, 23.24], [0.49, 0.726, 18.063], [9.469, 2.342, 23.665], [2.468, 7.59, 23.663], [4.219, 2.019, 21.85], [9.469, 7.594, 23.664], [7.889, 0.426, 17.853], [5.898, 8.63, 19.613], [7.48, 2.962, 18.496], [7.717, 9.995, 21.653], [9.453, 7.56, 16.152], [9.368, 0.661, 20.009], [3.94, 8.57, 17.712], [0.821, 8.534, 17.729], [7.718, 7.27, 21.849], [2.334, 5.934, 20.035], [6.016, 5.53, 19.955], [6.216, 1.613, 17.696], [4.043, 6.029, 18.281], [6.036, 0.71, 19.849], [9.403, 1.985, 18.237], [5.968, 0.905, 22.14], [3.108, 3.694, 16.453], [2.46, 3.422, 19.532], [9.468, 10.034, 23.606], [0.72, 8.741, 23.237], [4.218, 9.992, 21.656], [0.72, 2.022, 21.85], [7.698, 9.752, 19.553], [0.729, 4.499, 19.547], [4.22, 4.743, 21.655], [5.97, 2.341, 23.666], [5.97, 10.032, 23.612], [4.219, 8.738, 23.239], [9.538, 8.63, 19.691], [7.719, 2.022, 21.849], [2.468, 0.905, 22.141], [1.209, 4.546, 16.169], [0.718, 7.271, 21.848], [2.393, 7.216, 18.304], [9.468, 6.156, 22.141], [4.22, 3.49, 23.239], [6.216, 0.36, 15.838], [7.941, 5.842, 17.982], [8.984, 2.216, 16.217], [1.609, 6.389, 12.53], [4.335, 9.877, 15.981], [3.132, 8.611, 14.916], [5.096, 3.254, 12.72], [3.225, 5.914, 13.67], [0.991, 2.85, 15.129], [5.688, 8.158, 15.78], [7.8, 8.424, 17.899], [0.658, 5.866, 17.978], [1.392, 4.489, 11.984], [2.393, 1.827, 17.871], [1.163, 9.332, 15.494], [10.01, 1.698, 14.666], [8.649, 7.351, 13.784], [5.973, 7.066, 17.927], [2.426, 0.107, 16.35], [2.45, 8.626, 19.785], [5.945, 1.884, 14.064], [7.842, 9.305, 15.93]]}, "notes_on_the_results": {"known_limit": "Where our DFT code holds a lanthanide's 4f shell in the core, it uses pslibrary's PAW files with an added f projector. That projector was set by agreement with VASP, so a repeat in VASP isn't wholly independent. "}, "run_times": ["melt and quench of 2 cells with the learned potential PET-MAD, 64 runs (166 atoms): 2,493 to 5,575 s each on 4 vCPUs (AMD EPYC, Intel Xeon).", "r²SCAN relaxation in our DFT code, 127 runs (166 atoms): 112 to 939 s each on 16 vCPUs (AMD EPYC, Intel Xeon).", "HSE06 single point in our DFT code, 4 runs (166 atoms): 434 to 899 s each on 16 vCPUs (AMD EPYC, Intel Xeon)."]}